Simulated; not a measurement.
{"formula": "CrP2O7", "space_group": "C2", "property": "band gap", "method": {"name": "HSE06, without phonons or spin–orbit coupling", "program": "dft", "known_error": "In our tests on 44 magnetic insulators of 3d metals, HSE06 missed the measured gap, mostly an edge of absorption, by 0.7 eV on average, and was usually too wide."}, "notes": ["The least direct gap is taken within one spin.", "HSE06's band edges were sought on its k-mesh, at points where the ground state's bands lie at or near their edges, and where its own levels pointed to a narrower gap. So a place that symmetry doesn't fix is usually taken from those bands, and is only rough.", "HSE06 can hold up moments and open a false gap in a compound that is really a metal, as many with one d electron or a mixed valence are.", "Coordinates of k are in the reciprocal axes of the conventional cell.", "The remaining notes are on the crystal's structure and ground state.", "r²SCAN+U can choose the wrong magnetic order, or give one to a crystal that really has none."], "caution": "The crystal's structure or ground state is in some doubt; see the notes after the results.", "structure": {"cell": {"a": 6.456, "b": 7.736, "c": 4.452, "beta": 102.37}, "sites": [["Cr", "2a", 0, 0, 0], ["P", "4c", 0.2031, 0.349, 0.413], ["O", "2b", 0, 0.4364, 0.5], ["O", "4c", 0.1326, 0.8274, 0.2895], ["O", "4c", 0.1394, 0.1743, 0.2707], ["O", "4c", 0.2363, 0.9752, 0.8182]], "relaxed_in": "r²SCAN+U (U = 1 eV on Cr)", "starting_structure": "a calculated one from the Alexandria database"}, "values": {"band_gap_eV": 1.51, "gap_type": "indirect", "valence_top_at": "zone-boundary point k = (0, 1, 0.5)", "conduction_bottom_at": "zone-boundary point k = (0, 0, 0.5)", "least_direct_gap_eV": 1.96, "least_direct_gap_at": "near k = (0, 0.46, 0.5)", "sizes_of_the_largest_moments_within_atomic_spheres_μB": {"Cr": 1.72}}, "ground_state": {"method": "r²SCAN+U", "program": "dft", "energy_above_hull_meV_per_atom": 49, "band_gap_eV": 0.0, "magnetic_order": "ferromagnetic", "kind_of_order_is_decided_in_this_method": false}, "notes_on_the_results": {"notes": ["Both edges belong to the majority spin.", "The structure was relaxed as a metal's, since r²SCAN+U leaves it no gap.", "The remaining notes are on the crystal's structure and ground state.", "Another structure of this formula, one from the Materials Project in space group P2_1, lies 25 meV per atom below the crystal.", "The magnetic order is undecided, since the lowest states are too close to rank with confidence.", "The gap depends on the order: in r²SCAN+U and on the same k-points, another state, with opposed spins and no net moment, has a gap of 0.56 eV.", "The crystal comes out as a metal with its U, which suits insulators: a U favours moments, and an order of charges or orbitals that would open a gap can be missed."]}, "run_times": {"this_property": ["HSE06 single point with band energies, 2 runs (10 atoms, 144 k-points, spin-polarised): 44 s (bands at 8 k-points) and 51 s (bands at 16 k-points) on 16 vCPUs (AMD EPYC)."]}}